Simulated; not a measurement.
{"formula": "BaCuAu", "space_group": "P-6m2", "property": "relaxed structure and formation energy", "method": {"name": "r²SCAN", "program": "dft", "known_error": "On alloys and other crystals with few anions or none in our tests, it missed measured formation enthalpies by 0.05 eV per atom and volumes by 1.5% on average. Its competing phases and elements may have used any of our builds. Put on one zero, their energies agreed within 0.13 meV per atom in nine of ten, but about one magnetic run in fifty ended in another state."}, "notes": ["A learned potential took the relaxation's first steps, and DFT finished it. No distortion of lower symmetry was looked for, except any that an order of spins or orbitals brings, so the crystal may be unstable against one.", "The values with spin–orbit coupling rest on a further run, with no atom moved. All the others leave it out.", "The hull is built from a list of measured and predicted phases of these elements, in the same method. Most of those were relaxed by a learned potential and then loosely by DFT, which in a few left the potential's cell as it was.", "In our tests the cohesive energies of 22 transition metals missed by 0.4 eV per atom on average, and a compound carries its elements' errors in proportion.", "The states at the Fermi level are averaged over about 0.1 eV.", "The formation energy is relative to bcc Ba, fcc Cu and fcc Au.", "Our list of phases has no other structure of this formula, so none was compared."], "values": {"formation_energy_eV_per_atom": -0.468, "energy_above_hull_meV_per_atom": 58, "cohesive_energy_eV_per_atom": 3.59, "band_gap_eV": 0.0, "states_at_fermi_level_per_eV_per_atom": 0.34, "unenhanced_sommerfeld_coefficient_mJ_per_K2_per_mol_of_atoms": 0.81, "density_g_per_cm3": 8.32, "volume_Å3_per_atom": 26.48, "magnetic_order": "none", "formation_energy_with_spin_orbit_eV_per_atom": -0.468, "band_gap_with_spin_orbit_eV": 0.0, "states_at_fermi_level_with_spin_orbit_per_eV_per_atom": 0.35, "dimensions_of_bonding": 3, "is_polar": false, "nearest_neighbours_Å": {"Cu–Au": 2.63, "Ba–Cu": 3.44}, "neighbours": {"Ba": "6 Cu at 3.44 Å and 6 Au at 3.44 Å", "Cu": "3 Au at 2.63 Å and 6 Ba at 3.44 Å", "Au": "3 Cu at 2.63 Å and 6 Ba at 3.44 Å"}, "lowest_mixture_of_other_formulas": [{"formula": "BaAu", "space_group": "Pnma", "share_of_atoms": 0.667, "formation_energy_eV_per_atom": -0.789, "structure_is_from": "the Materials Project"}, {"formula": "Cu", "share_of_atoms": 0.333}], "energy_above_that_mixture_meV_per_atom": 58}, "structure": {"cell": {"a": 4.55, "c": 4.43}, "sites": [["Ba", "1a", 0, 0, 0], ["Cu", "1d", "1/3", "2/3", 0.5], ["Au", "1f", "2/3", "1/3", 0.5]], "relaxed_in": "r²SCAN", "before_relaxation": {"source": "a calculated one from the Alexandria database", "space_group": "P-6m2", "cell": {"a": 4.612, "c": 4.458}, "sites": [["Ba", "1a", 0, 0, 0], ["Cu", "1d", "1/3", "2/3", 0.5], ["Au", "1f", "2/3", "1/3", 0.5]]}}, "notes_on_the_results": {"notes": ["No lower state came from starting with parallel spins."]}, "run_times": {"relaxation_and_ground_state": ["The learned potential PET-MAD, first guess at the structure, which DFT may not use (3 atoms): 9 s on 4 vCPUs (Intel Xeon).", "r²SCAN single point, 4 runs (3 atoms): from 6 s (8×8×8 k-mesh, light settings) to 10 s (8×8×8 k-mesh, spin-polarised, light settings) on 4 vCPUs (Intel Xeon), summing to 32 s.", "r²SCAN relaxation (3 atoms, 576 k-points, 4 steps): 11 s on 4 vCPUs (Intel Xeon).", "r²SCAN relaxation (3 atoms, 15×15×15 k-mesh, 4 steps): 15 s on 16 vCPUs (Intel Xeon).", "r²SCAN single point with band energies (3 atoms, 9×9×9 k-mesh, bands at 236 k-points): 14 s on 4 vCPUs (Intel Xeon).", "r²SCAN single point with density of states (3 atoms, 13×13×13 k-mesh): 21 s on 4 vCPUs (Intel Xeon).", "r²SCAN+SOC single point with density of states (3 atoms, 13×13×13 k-mesh): 19 s on 16 vCPUs (AMD EPYC).", "Together these used 15 vCPU-minutes."]}}